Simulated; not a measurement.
{"formula": "MnFe(PO4)2", "space_group": "P2_1/m", "property": "electric field gradients and quadrupole couplings", "method": {"name": "r²SCAN+U (U = 1.7 eV on Mn and 2.5 eV on Fe)", "program": "dft", "known_error": "In our tests on 74 crystals, none a known magnet or with a U, 83 quadrupole couplings lay typically 10% from the measured ones, but small ones can be far off, and in four salts with nearly degenerate d orbitals Fe's Mössbauer splittings were mostly 1.6 to 3 times too large."}, "notes": ["The gradients are for atoms at rest. Vzz is the tensor's principal value of largest size. A coupling is the size of eQVzz/h, for the isotope's tabulated quadrupole moment Q (Stone, IAEA, INDC(NDS)-0833, 2021). A site's number counts its element's sites in the structure's order.", "The gradients are those of the magnetic state, whose order, uneven filling of the orbitals or slight distortion can give a site a gradient or an asymmetry that the structure's symmetry forbids. Where it makes a site's atoms differ, the largest is given. An NQR line leaves out the hyperfine field of that order, which would split it.", "The remaining notes are on the crystal's structure and ground state.", "In our tests on oxides, the gap in r²SCAN with a U missed measured ones by 0.5 eV on average, and was about as often too wide as too narrow.", "r²SCAN+U can choose the wrong magnetic order, or give one to a crystal that really has none."], "caution": "Some of these results are doubtful; see the notes after them.", "values": {"sites": {"Mn": {"Vzz_1e21_V_per_m2": 2.21, "asymmetry": 0.65, "Vzz_axis": "towards a neighbouring O", "isotope": "55Mn", "quadrupole_coupling_size_MHz": 17.6, "highest_NQR_line_MHz": 4.94}, "Fe": {"Vzz_1e21_V_per_m2": 7.29, "asymmetry": 0.79}, "P1": {"Vzz_1e21_V_per_m2": -1.69, "asymmetry": 0.05}, "P2": {"Vzz_1e21_V_per_m2": 1.8, "asymmetry": 0.52}, "O1": {"Vzz_1e21_V_per_m2": 9.18, "asymmetry": 0.28, "isotope": "17O", "quadrupole_coupling_size_MHz": 5.69, "highest_NQR_line_MHz": 1.68}, "O2": {"Vzz_1e21_V_per_m2": 10.3, "asymmetry": 0.55, "isotope": "17O", "quadrupole_coupling_size_MHz": 6.38, "highest_NQR_line_MHz": 1.82}, "O3": {"Vzz_1e21_V_per_m2": 9.64, "asymmetry": 0.23, "isotope": "17O", "quadrupole_coupling_size_MHz": 5.97, "highest_NQR_line_MHz": 1.77}, "O4": {"Vzz_1e21_V_per_m2": 10.2, "asymmetry": 0.34, "isotope": "17O", "quadrupole_coupling_size_MHz": 6.32, "highest_NQR_line_MHz": 1.85}, "O5": {"Vzz_1e21_V_per_m2": -8.35, "asymmetry": 0.9, "isotope": "17O", "quadrupole_coupling_size_MHz": 5.17, "highest_NQR_line_MHz": 1.39}, "O6": {"Vzz_1e21_V_per_m2": 8.21, "asymmetry": 0.86, "isotope": "17O", "quadrupole_coupling_size_MHz": 5.08, "highest_NQR_line_MHz": 1.38}}}, "structure": {"cell": {"a": 4.793, "b": 5.856, "c": 9.741, "beta": 90.95}, "sites": [["Mn", "2e", 0.0749, 0.25, 0.2184], ["Fe", "2e", 0.4409, 0.25, 0.7227], ["P", "2e", 0.6085, 0.25, 0.4033], ["P", "2e", 0.8984, 0.25, 0.9079], ["O", "2e", 0.2081, 0.25, 0.8836], ["O", "2e", 0.2912, 0.25, 0.3777], ["O", "2e", 0.6593, 0.25, 0.5573], ["O", "2e", 0.8406, 0.25, 0.0616], ["O", "4f", 0.2552, 0.5473, 0.1651], ["O", "4f", 0.25, 0.5437, 0.6681]], "relaxed_in": "r²SCAN+U (U = 1.7 eV on Mn and 2.5 eV on Fe)", "starting_structure": "a calculated one from the Alexandria database"}, "ground_state": {"method": "r²SCAN+U", "program": "dft", "energy_above_hull_meV_per_atom": 10, "magnetic_order": "antiferromagnetic"}, "notes_on_the_results": {"notes": ["By Löwdin's projections, Mn's d orbitals hold 4.95 electrons, and dxy + dx²−y² − (dxz + dyz)/2 − dz² is +0.42, with z along the axis of Vzz. These counts move charge from anions to cations, so they compare only between sites with like neighbours, and to about 0.03 electron. A positive imbalance makes Vzz more positive, but uneven p orbitals, which aren't counted, often outweigh it.", "Where the asymmetry is near 1, Vzz's sign and axis say little.", "The remaining notes are on the crystal's structure and ground state.", "The electrons with a U may settle in several states, and this is the lowest that a search found in this cell."]}, "run_times": {"this_property": ["r²SCAN+U single point with electric field gradients (48 atoms, 84 k-points, spin-polarised): 85 s on 16 vCPUs (AMD EPYC).", "r²SCAN+U single point (48 atoms, 84 k-points, spin-polarised): 1.7 min on 16 vCPUs (AMD EPYC).", "Together these used 49 vCPU-minutes."]}}